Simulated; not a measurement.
{"material": "Pnma GeSe(001) on F-43m LuNiSb(110)", "family": "junctions of semiconductors and insulators", "design": {"substrate": "LuNiSb", "film": "GeSe", "fit": 1}, "method": "One abrupt interface between two stoichiometric slabs in vacuum, at 0 K, with the film strained to the substrate. Indices are on the axes of each space group's standard setting. Each crystal was relaxed beforehand in r²SCAN+rVV10 in VASP. The learned potential PET-MAD ranked its faces and endings, and with D3 chose the arrangement, and but for magnetic metals and some other magnets set the film's thinning and inner displacements and each slab's far face, which DFT holds as they are. r²SCAN+rVV10 in our DFT code (PAW, 480 eV, dipole correction) relaxed up to 6 Å on each side of the interface, and the same atoms of each slab alone, for up to three pairs of endings. The values are those of the pair with the highest work of separation less the cost of its two cuts, which is the potential's less what the bare slabs gain in DFT. Band edges are those of the unstrained bulk crystals in HSE06, plus any spin–orbit shift from r²SCAN in VASP, lined up by the atoms' potentials in each slab's middle, and followed to the interface along any field there.", "check_against_measurements": {"summary": "The valence offsets were compared with published measurements on 103 pairs, whatever face was measured, and the conduction offsets on 40, many of them derived from measured gaps. They were 0.91 and 0.93 eV off (root mean square). Half of the valence offsets were within 0.38 eV, but 19 missed by over 1 eV, and the worst by 3.9 eV. Sorted afterwards, those with a face that is said to be made neutral by a partly filled plane, or with a warning of a field, did no better than predicting no change, and those with a gap of over 6 eV were about 1.2 eV off. The work and the dipole are unchecked. About a fifth of the library was added after this comparison: most of its magnets, ordered alloys and semimetals, every crystal of over 24 atoms, and those with Pr, Nd or a noble gas.", "properties": {"valence offset": {"bar": "missed, with a mean error in a change of 0.92 eV, against a bar of 0.35 and 1.76 for predicting no change", "least_change_taken_as_resolved": "0.95 eV"}, "conduction offset": {"bar": "missed, with a mean error in a change of 0.70 eV, against a bar of 0.35 and 1.42 for predicting no change", "least_change_taken_as_resolved": "0.95 eV"}}}, "known_limit": "Where our DFT code holds a lanthanide's 4f shell in the core, it uses pslibrary's PAW files with an added f projector. That projector was set by agreement with VASP, so a repeat in VASP isn't wholly independent.", "warnings": ["The 4f electrons of Lu are held in the core, as for a trivalent atom, by pslibrary's PAW files with an added f projector that was set by agreement with VASP.", "Nothing tests how far the two crystals would react in time, or whether this interface could be grown. Other faces, endings or oxygen contents can give very different values."], "caution": "Some of these results are doubtful; see the notes after them.", "substrate": {"formula": "LuNiSb", "space_group": "F-43m", "lattice_lengths_A": [6.199, 6.199, 6.199], "face": "(110)", "cells_in_the_ending": 1, "outer_planes_before_relaxing": "LuNiSb, LuNiSb at 2.2 Å", "on_the_relaxed_bare_face": "each element's outermost atom lies at a depth of 0.0 Å for Sb, 0.1 Å for Lu and 0.3 Å for Ni", "hse06_gap_eV": 0.34, "r2scan_rvv10_gap_without_spin_orbit_coupling_eV": 0.32, "spin_orbit_coupling_included": true, "bare_ionisation_energy_eV": 3.82, "bare_electron_affinity_eV": 3.48}, "film": {"formula": "GeSe", "space_group": "Pnma", "lattice_lengths_A": [10.904, 3.785, 4.571], "face": "(001)", "cells_in_the_ending": 1, "outer_planes_before_relaxing": "Ge, Se₂ at 1.8 Å, Ge at 2.3 Å", "on_the_relaxed_bare_face": "each element's outermost atom lies at a depth of 0.0 Å for Ge and 1.3 Å for Se", "note": "The lattice lengths are the unstrained crystal's, and the bare levels the strained film's.", "hse06_gap_eV": 1.33, "r2scan_rvv10_gap_without_spin_orbit_coupling_eV": 1.04, "spin_orbit_coupling_included": true, "bare_ionisation_energy_eV": 4.86, "bare_electron_affinity_eV": 3.53}, "fit": "2 cells of GeSe(001) on 3 of LuNiSb(110), with [010] along [1-1-2], in 81.5 Å² and 179 atoms; the film is strained by +0.3% and −1.5% in the plane and +0.6% along its normal", "values": {"valence_offset_eV": -0.83, "conduction_offset_eV": 0.16, "work_of_separation_J_per_m2": 0.96, "shortest_distance_across_A": 2.2, "interface_dipole_eV": 0.21, "alignment": "straddling (type I), with the lower conduction edge in LuNiSb and the higher valence edge in LuNiSb"}, "standard_errors": {}, "definitions": {"valence_offset_eV": "The film's valence edge less the substrate's.", "conduction_offset_eV": "The film's conduction edge less the substrate's.", "work_of_separation_J_per_m2": "The energy to part the interface into two relaxed slabs, with the film still strained.", "shortest_distance_across_A": "The shortest distance between an atom of the substrate and one of the film.", "interface_dipole_eV": "How far joining raises the film's levels against the substrate's, from where a common vacuum level puts them."}, "search": ["the learned potential PET-MAD, with D3's dispersion, relaxed 32 placings, and has a work of separation of 0.99 J/m² for this one", "LuNiSb ends, before relaxing and in one cell of its face, in LuNiSb, LuNiSb at 2.2 Å", "GeSe ends, before relaxing and in one cell of its face, in Ge, Se₂ at 1.8 Å, Ge at 2.3 Å"], "other_endings": [], "bonding": "shortest distance across 2.20 Å (Ge–Ni, the film's atom first); contacts within 1.17 times their covalent radii and 0.7 Å of both atoms' shortest: Ge–Ni 2.5 per nm² at 2.20–2.32 Å, Ge–Sb 1.2 per nm² at 2.66 Å, Ge–Lu 2.5 per nm² at 2.78–2.90 Å, Se–Lu 1.2 per nm² at 2.97 Å", "structure": {"cell_A": [[4.383, 6.199, 0.0], [-8.766, 6.199, 0.0], [0.0, 0.0, 60.48]], "symbols": "Lu Ni Sb Lu Ni Sb Lu Ni Sb Lu Ni Sb Lu Ni Sb Lu Ni Sb Lu Ni Sb Lu Ni Sb Lu Ni Sb Lu Ni Sb Lu Ni Sb Lu Ni Sb Lu Ni Sb Lu Ni Sb Lu Ni Sb Lu Ni Sb Lu Ni Sb Lu Ni Sb Lu Ni Sb Lu Ni Sb Lu Ni Sb Lu Ni Sb Lu Ni Sb Lu Ni Sb Lu Ni Sb Lu Ni Sb Lu Ni Sb Lu Ni Sb Lu Ni Sb Lu Ni Sb Lu Ni Sb Lu Ni Sb Lu Ni Sb Ge Se Se Ge Ge Se Se Ge Ge Se Se Ge Ge Se Se Ge Ge Se Se Ge Ge Se Se Ge Ge Se Se Ge Ge Se Se Ge Ge Se Se Ge Ge Se Se Ge Ge Se Se Ge Ge Se Se Ge Ge Se Se Ge Ge Se Se Ge Ge Se Se Ge Ge Se Se Ge Ge Se Se Ge Ge Se Se Ge Ge Se Se Ge Ge Se Se Ge", "substrate_atoms": 99, "positions_from_the_learned_potential_A": [[-4.38, 6.21, 6.79], [-2.19, 10.8, 6.94], [-4.38, 9.32, 6.71], [-2.19, 9.29, 8.97], [-4.38, 7.73, 9.0], [-2.19, 6.21, 8.98], [-4.38, 6.19, 11.18], [-2.19, 10.85, 11.18], [-4.38, 9.29, 11.18], [-2.19, 9.3, 13.37], [-4.38, 7.75, 13.37], [-2.19, 6.2, 13.37], [-4.38, 12.4, 15.56], [-2.19, 10.85, 15.56], [-4.38, 9.3, 15.56], [-2.19, 9.3, 17.75], [-4.38, 7.75, 17.75], [-2.19, 6.2, 17.75], [-4.38, 6.2, 19.94], [-2.19, 10.85, 19.94], [-4.38, 9.3, 19.94], [-2.19, 9.3, 22.13], [-4.38, 7.75, 22.13], [-2.19, 6.2, 22.13], [-4.38, 6.19, 24.33], [-6.57, 4.66, 24.3], [-4.39, 9.29, 24.3], [-2.16, 9.28, 26.42], [-4.38, 7.72, 26.5], [-2.18, 6.19, 26.56], [-4.36, 6.15, 28.74], [-6.56, 4.67, 28.54], [-4.38, 9.5, 28.45], [0.0, 0.01, 6.79], [2.19, 4.6, 6.94], [-0.0, 3.12, 6.71], [-6.57, 9.29, 8.97], [-0.0, 1.53, 9.0], [-6.57, 6.21, 8.98], [-4.38, 12.39, 11.18], [2.19, 4.65, 11.18], [-0.0, 3.09, 11.18], [-6.57, 9.3, 13.37], [0.0, 1.55, 13.37], [-6.57, 6.2, 13.37], [-0.0, 6.2, 15.56], [2.19, 4.65, 15.56], [0.0, 3.1, 15.56], [-6.57, 9.3, 17.75], [0.0, 1.55, 17.75], [-6.57, 6.2, 17.75], [0.0, 0.0, 19.94], [2.19, 4.65, 19.94], [0.0, 3.1, 19.94], [-6.57, 9.3, 22.13], [-0.0, 1.55, 22.13], [-6.57, 6.2, 22.13], [4.37, 6.2, 24.33], [2.19, 4.66, 24.31], [-0.02, 3.09, 24.31], [2.14, 3.11, 26.48], [-0.02, 1.54, 26.53], [-6.59, 6.23, 26.51], [-0.01, 0.11, 28.88], [2.17, 4.63, 28.54], [0.03, 3.12, 28.79], [0.0, 6.21, 6.79], [-2.19, 4.6, 6.94], [-4.38, 3.12, 6.71], [-2.19, 3.09, 8.97], [-0.0, 7.73, 9.0], [2.19, 6.21, 8.98], [-0.0, 6.19, 11.18], [-2.19, 4.65, 11.18], [-0.0, 9.29, 11.18], [-2.19, 3.1, 13.37], [-0.0, 7.75, 13.37], [2.19, 6.2, 13.37], [-4.38, 6.2, 15.56], [-2.19, 4.65, 15.56], [-0.0, 9.3, 15.56], [-2.19, 3.1, 17.75], [-0.0, 7.75, 17.75], [2.19, 6.2, 17.75], [0.0, 6.2, 19.94], [-2.19, 4.65, 19.94], [-0.0, 9.3, 19.94], [-2.19, 3.1, 22.13], [0.0, 7.75, 22.13], [2.19, 6.2, 22.13], [0.0, 6.19, 24.33], [-2.19, 4.65, 24.34], [-4.36, 3.09, 24.31], [-2.18, 3.11, 26.57], [0.01, 7.71, 26.5], [2.19, 6.24, 26.55], [-0.04, 6.19, 28.81], [-2.21, 4.52, 28.94], [-0.04, 9.27, 28.66], [-1.68, 1.29, 53.77], [2.44, 5.35, 52.42], [-3.48, 2.56, 52.48], [-4.24, 10.07, 51.91], [0.14, 6.97, 50.81], [-7.79, 5.61, 50.25], [-1.88, 8.41, 50.15], [-1.08, 0.86, 49.6], [-5.4, 3.92, 48.46], [2.48, 5.32, 47.92], [-3.38, 2.5, 47.79], [-4.26, 10.1, 47.32], [0.12, 6.99, 46.09], [-7.76, 5.6, 45.61], [-1.9, 8.42, 45.49], [-1.03, 0.82, 45.02], [-5.42, 3.92, 43.79], [2.48, 5.32, 43.32], [-3.38, 2.5, 43.19], [-4.26, 10.1, 42.72], [0.12, 6.99, 41.49], [-7.76, 5.6, 41.01], [-1.9, 8.42, 40.89], [-1.03, 0.82, 40.42], [-5.42, 3.92, 39.19], [2.48, 5.32, 38.72], [-3.38, 2.5, 38.59], [-4.26, 10.1, 38.12], [0.12, 6.99, 36.89], [-7.76, 5.6, 36.41], [-1.82, 8.36, 36.11], [-1.08, 0.89, 36.04], [-5.29, 3.88, 34.35], [2.16, 5.57, 34.3], [-3.27, 2.55, 32.77], [-4.68, 10.42, 33.61], [-0.41, 7.43, 31.41], [-8.45, 6.1, 31.79], [-2.45, 8.84, 31.91], [-6.56, 4.85, 30.74], [0.51, 4.39, 53.77], [0.25, 2.25, 52.42], [-1.29, 5.66, 52.48], [-6.43, 6.97, 51.91], [-2.05, 3.88, 50.81], [-5.6, 8.71, 50.25], [-4.08, 5.31, 50.15], [1.11, 3.96, 49.6], [-3.21, 7.02, 48.46], [0.29, 2.22, 47.92], [-1.19, 5.6, 47.79], [-6.45, 7.0, 47.32], [-2.07, 3.9, 46.09], [-5.57, 8.7, 45.61], [-4.1, 5.32, 45.49], [1.16, 3.92, 45.02], [-3.22, 7.02, 43.79], [0.29, 2.22, 43.32], [-1.19, 5.6, 43.19], [-6.45, 7.0, 42.72], [-2.07, 3.9, 41.49], [-5.57, 8.7, 41.01], [-4.1, 5.32, 40.89], [1.16, 3.92, 40.42], [-3.22, 7.02, 39.19], [0.29, 2.22, 38.72], [-1.19, 5.6, 38.59], [-6.45, 7.0, 38.12], [-2.07, 3.9, 36.89], [-5.57, 8.7, 36.41], [-4.02, 5.26, 36.05], [1.1, 3.99, 36.03], [-3.21, 7.07, 34.44], [-0.04, 2.48, 34.29], [-1.32, 5.71, 33.14], [-6.87, 7.34, 33.57], [-2.59, 4.57, 31.23], [-6.21, 9.23, 31.94], [-4.71, 5.65, 32.13], [-4.48, 8.07, 30.73]], "relaxed_positions_A": [[-4.38, 6.21, 6.79], [-2.19, 10.8, 6.94], [-4.38, 9.32, 6.71], [-2.19, 9.29, 8.97], [-4.38, 7.73, 9.0], [-2.19, 6.21, 8.98], [-4.38, 6.19, 11.18], [-2.19, 10.85, 11.18], [-4.38, 9.29, 11.18], [-2.19, 9.3, 13.37], [-4.38, 7.75, 13.37], [-2.19, 6.2, 13.37], [-4.38, 12.4, 15.56], [-2.19, 10.85, 15.56], [-4.38, 9.3, 15.56], [-2.19, 9.3, 17.75], [-4.38, 7.75, 17.75], [-2.19, 6.2, 17.75], [-4.38, 6.2, 19.94], [-2.19, 10.85, 19.94], [-4.38, 9.3, 19.94], [-2.19, 9.3, 22.13], [-4.38, 7.75, 22.13], [-2.19, 6.2, 22.13], [-4.38, 6.19, 24.32], [-6.57, 4.66, 24.29], [-4.39, 9.29, 24.3], [-2.16, 9.28, 26.42], [-4.38, 7.72, 26.48], [-2.18, 6.19, 26.54], [-4.4, 6.13, 28.65], [-6.57, 4.69, 28.51], [-4.38, 9.5, 28.46], [0.0, 0.01, 6.79], [2.19, 4.6, 6.94], [-0.0, 3.12, 6.71], [-6.57, 9.29, 8.97], [-0.0, 1.53, 9.0], [-6.57, 6.21, 8.98], [-4.38, 12.39, 11.18], [2.19, 4.65, 11.18], [-0.0, 3.09, 11.18], [-6.57, 9.3, 13.37], [0.0, 1.55, 13.37], [-6.57, 6.2, 13.37], [0.0, 6.2, 15.56], [2.19, 4.65, 15.56], [0.0, 3.1, 15.56], [-6.57, 9.3, 17.75], [0.0, 1.55, 17.75], [-6.57, 6.2, 17.75], [0.0, 0.0, 19.94], [2.19, 4.65, 19.94], [0.0, 3.1, 19.94], [-6.57, 9.3, 22.13], [0.0, 1.55, 22.13], [-6.57, 6.2, 22.13], [4.37, 6.2, 24.32], [2.19, 4.66, 24.31], [-0.02, 3.09, 24.31], [2.14, 3.1, 26.47], [-0.02, 1.53, 26.51], [-6.6, 6.22, 26.48], [0.01, 0.12, 28.84], [2.18, 4.64, 28.5], [0.03, 3.12, 28.79], [0.0, 6.21, 6.79], [-2.19, 4.6, 6.94], [-4.38, 3.12, 6.71], [-2.19, 3.09, 8.97], [-0.0, 7.73, 9.0], [2.19, 6.21, 8.98], [-0.0, 6.19, 11.18], [-2.19, 4.65, 11.18], [-0.0, 9.29, 11.18], [-2.19, 3.1, 13.37], [0.0, 7.75, 13.37], [2.19, 6.2, 13.37], [-4.38, 6.2, 15.56], [-2.19, 4.65, 15.56], [0.0, 9.3, 15.56], [-2.19, 3.1, 17.75], [0.0, 7.75, 17.75], [2.19, 6.2, 17.75], [0.0, 6.2, 19.94], [-2.19, 4.65, 19.94], [0.0, 9.3, 19.94], [-2.19, 3.1, 22.13], [0.0, 7.75, 22.13], [2.19, 6.2, 22.13], [0.0, 6.19, 24.33], [-2.19, 4.65, 24.34], [-4.36, 3.09, 24.31], [-2.17, 3.12, 26.57], [0.01, 7.7, 26.5], [2.2, 6.25, 26.55], [-0.04, 6.19, 28.74], [-2.23, 4.6, 28.87], [-0.04, 9.27, 28.65], [-1.73, 1.21, 53.76], [2.38, 5.27, 52.41], [-3.54, 2.49, 52.46], [-4.29, 10.0, 51.9], [0.08, 6.9, 50.79], [-7.85, 5.54, 50.24], [-1.94, 8.33, 50.14], [-1.14, 0.79, 49.59], [-5.46, 3.84, 48.45], [2.42, 5.24, 47.91], [-3.44, 2.42, 47.78], [-4.31, 10.02, 47.3], [0.07, 6.92, 46.08], [-7.82, 5.52, 45.6], [-1.96, 8.34, 45.48], [-1.09, 0.74, 45.01], [-5.47, 3.84, 43.78], [2.42, 5.24, 43.31], [-3.44, 2.42, 43.18], [-4.31, 10.02, 42.71], [0.07, 6.92, 41.48], [-7.82, 5.52, 41.0], [-1.96, 8.34, 40.88], [-1.09, 0.74, 40.41], [-5.47, 3.84, 39.18], [2.42, 5.24, 38.71], [-3.44, 2.42, 38.58], [-4.31, 10.02, 38.11], [0.07, 6.92, 36.88], [-7.82, 5.52, 36.4], [-1.88, 8.28, 36.21], [-1.1, 0.83, 36.03], [-5.09, 3.69, 34.12], [2.16, 5.49, 34.31], [-3.15, 2.57, 32.58], [-4.64, 10.38, 33.57], [-0.43, 7.45, 31.33], [-8.49, 6.07, 31.78], [-2.47, 8.87, 31.83], [-6.55, 4.89, 30.69], [0.46, 4.31, 53.76], [0.19, 2.17, 52.41], [-1.35, 5.59, 52.46], [-6.49, 6.9, 51.9], [-2.11, 3.8, 50.79], [-5.66, 8.64, 50.24], [-4.13, 5.23, 50.14], [1.05, 3.88, 49.59], [-3.27, 6.94, 48.45], [0.23, 2.14, 47.91], [-1.25, 5.52, 47.78], [-6.5, 6.92, 47.3], [-2.12, 3.82, 46.08], [-5.63, 8.62, 45.6], [-4.15, 5.24, 45.48], [1.1, 3.84, 45.01], [-3.28, 6.94, 43.78], [0.23, 2.14, 43.31], [-1.25, 5.52, 43.18], [-6.5, 6.92, 42.71], [-2.12, 3.82, 41.48], [-5.63, 8.62, 41.0], [-4.15, 5.24, 40.88], [1.1, 3.84, 40.41], [-3.28, 6.94, 39.18], [0.23, 2.14, 38.71], [-1.25, 5.52, 38.58], [-6.5, 6.92, 38.11], [-2.12, 3.82, 36.88], [-5.63, 8.62, 36.4], [-4.06, 5.15, 35.95], [1.07, 3.93, 36.04], [-3.2, 7.04, 34.48], [-0.04, 2.42, 34.31], [-1.33, 5.74, 33.15], [-6.87, 7.26, 33.54], [-2.61, 4.72, 31.15], [-6.19, 9.16, 31.93], [-4.79, 5.59, 32.25], [-4.45, 8.03, 30.67]], "largest_force_eV_per_A": 0.049}, "notes_on_the_results": {"warnings": ["The joined cell has rearranged, moving an atom of Ge in GeSe by 1.7 Å, and another search could end elsewhere.", "The calculated cell of GeSe differs in shape from its measured one by over 5%, so the fit and the strains may not be the real crystal's."]}, "run_times": ["structure search with the learned potential PET-MAD and D3 (179 atoms): 409 s on 16 vCPUs (AMD EPYC).", "r²SCAN+rVV10 potentials and edges of a bulk crystal in our DFT code (3 atoms): 5 s on 16 vCPUs (AMD EPYC).", "HSE06 band edges of a bulk crystal in our DFT code (3 atoms): 75 s on 16 vCPUs (AMD EPYC).", "r²SCAN+rVV10 potentials and edges of a bulk crystal in our DFT code (8 atoms): 7 s on 16 vCPUs (AMD EPYC).", "HSE06 band edges of a bulk crystal in our DFT code (8 atoms): 10 s on 16 vCPUs (AMD EPYC).", "r²SCAN+rVV10 relaxation of a slab in our DFT code, 3 runs (99 to 179 atoms): 1,947 to 16,141 s each on 16 vCPUs (Intel Xeon).", "r²SCAN+rVV10 single point of a slab in our DFT code (179 atoms): 2,018 s on 60 vCPUs (Intel Xeon).", "r²SCAN+rVV10 single point of a slab in our DFT code (99 atoms): 1,263 s on 16 vCPUs (Intel Xeon).", "r²SCAN+rVV10 relaxation of a slab in our DFT code (80 atoms): 118 s on 16 vCPUs (Intel Xeon).", "r²SCAN+rVV10 single point of a slab in our DFT code (80 atoms): 104 s on 16 vCPUs (Intel Xeon)."]}